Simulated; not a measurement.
{"formula": "ZnTaSbO6", "space_group": "P4_2/mnm", "property": "random alloy", "of": {"alloy": "Zn(Ta1-xSbx)2O6", "x": 0.5}, "method": {"name": "r²SCAN on a special quasirandom cell of 126 atoms, at 0 K and without the entropy of mixing; the gap is HSE06's without spin–orbit coupling, self-consistent on one k-point, plus what a dense mesh adds in the end members, and with degenerate band edges averaged", "program": "The DFT code, and icet 4.0 for the arrangement", "known_error": "In our tests on seven alloys with a gap and no moments, whose interaction parameters were between 0 and 0.25 eV, those lay 0.03 eV from measured or fitted values on average, usually above."}, "notes": ["The distances are means over each shared site's 6 nearest atoms."], "values": {"band_gap_eV": null, "end_members_gaps_in_this_structure_eV": {"ZnTa2O6": 4.51, "ZnSb2O6": 2.77}, "mixing_energy_meV_per_atom": 5.2, "interaction_parameter_eV_per_shared_site": 0.094, "formation_energy_eV_per_atom": -2.19, "density_g_per_cm3": 7.49, "volume_Å3_per_atom": 11.42, "volume_above_vegards_law_percent": 0.3, "mean_nearest_neighbour_distances_Å": {"Ta–O": 1.99, "Sb–O": 1.99}}, "structure": {"cell": {"a": 4.716, "c": 9.246}, "sites": [["Zn", "2a", 0, 0, 0], [{"Ta": 0.5, "Sb": 0.5}, "4e", 0, 0, 0.3313], ["O", "4f", 0.3117, 0.3117, 0], ["O", "8j", 0.2978, 0.2978, 0.324]], "relaxed_in": "r²SCAN", "starting_structure": "one between the relaxed ZnTa2O6 and ZnSb2O6, both begun in the structure of ZnTa2O6, which is a calculated one from the Materials Cloud three-dimensional crystals database, as copied in the data set Massive Atomic Diversity"}, "ground_state": {"method": "r²SCAN", "program": "dft", "energy_above_hull_meV_per_atom": 9}, "notes_on_the_results": {"notes": ["Its gap in HSE06 has no value. Taken as they stand, this cell's levels give 4.05 eV, but that is 0.4 eV above the line between the end members' gaps, and so small a cell probably lacks the clusters that would narrow it.", "Among measured and predicted phases the hull is of ZnSb2O6 (P4_2/mnm) and ZnTa2O6 (Pbcn), and lies 4 meV per atom below the end members in this structure, from which the mixing energy is taken.", "The structure is the supercell's average, in ZnTa2O6's symmetry, and the atoms lie up to 0.06 Å from its sites. A learned potential took the relaxation's first steps, and DFT finished it.", "The formation energy is relative to hcp Zn, bcc Ta, rhombohedral Sb and O₂ molecules."]}, "run_times": {"this_property": ["r²SCAN single point, 3 runs (18 atoms): from 8 s (36 k-points) to 15 s (192 k-points) on 4 vCPUs (Intel Xeon), summing to 37 s.", "r²SCAN relaxation (18 atoms, 75 k-points, 5 steps): 15 s on 4 vCPUs (Intel Xeon).", "r²SCAN single point with band energies (18 atoms, 75 k-points, bands at 58 k-points): 10 s on 16 vCPUs (Intel Xeon).", "r²SCAN single point with band energies (18 atoms, 75 k-points, bands at 3 k-points): 8 s on 4 vCPUs (Intel Xeon).", "r²SCAN+SOC single point with band energies (18 atoms, 36 k-points, bands at 11 k-points): 6 s on 16 vCPUs (AMD EPYC).", "The learned potential PET-MAD, first guess at the structure, which DFT may not use (18 atoms): 12 s on 4 vCPUs (AMD EPYC).", "r²SCAN single point, 5 runs (18 atoms): from 12 s to 14 s (both of those: 56 k-points) on 4 vCPUs (AMD EPYC), summing to 66 s.", "r²SCAN relaxation, 3 runs (18 atoms): from 8 s (36 k-points, 2 steps) to 16 s (75 k-points, 7 steps) on 4 vCPUs (AMD EPYC), summing to 39 s.", "r²SCAN relaxation (126 atoms, 2×2×2 k-mesh, 5 steps): 80 s on 16 vCPUs (AMD EPYC).", "r²SCAN single point with band energies, 2 runs: 7 s (18 atoms, 75 k-points, bands at 58 k-points) and 28 s (126 atoms, 1 k-point, bands at 5 k-points) on 16 vCPUs (AMD EPYC).", "r²SCAN single point with band energies, 3 runs (18 atoms): from 7 s (7 k-points, bands at 4 k-points) to 9 s (75 k-points, bands at 15 k-points) on 4 vCPUs (AMD EPYC), summing to 23 s.", "The learned potential PET-MAD, relaxations of the shaken end members, with the choice of their supercell (126 atoms): 85 s on 4 vCPUs (AMD EPYC).", "HSE06 single point with band energies, 4 runs (18 atoms, bands at 4 k-points): from 10 s (32 k-points) to 28 s (7 k-points) on 16 vCPUs (AMD EPYC), summing to 77 s.", "icet and the learned potential PET-MAD, search for a special quasirandom structure, and its relaxation to start DFT from (126 atoms): 66 s on 4 vCPUs (AMD EPYC).", "r²SCAN+SOC single point with band energies, 2 runs (18 atoms, 7 k-points, bands at 4 k-points): 17 s each on 4 vCPUs (AMD EPYC).", "HSE06 single point with unfolded bands (126 atoms, 1 k-point, bands at 3 k-points): 41 min on 16 vCPUs (AMD EPYC).", "Together these used 12 vCPU-hours.", "Of these, the runs added for a random alloy's supercell (methods run: r²SCAN, a learned potential, HSE06, r²SCAN+SOC) used 12 vCPU-hours.", "A calculation may also rest on runs that weren't added for it.", "Its runs, timed or not, include those on its pure end members."]}}